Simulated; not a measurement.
{"formula": "RbAcNb2O7", "space_group": "P4/mmm", "property": "orbital make-up of the electronic states", "method": {"name": "r²SCAN, with Löwdin's projections of the states", "program": "our DFT code", "known_error": "In our tests on 61 crystals, our DFT code and VASP agreed within 0.05 eV on a centre and 1 point on a share nine times in ten, but another choice of orbitals often changes a share by 10 to 60% of itself, and typically moves a centre by 0.1 eV, or by 0.3 for an early metal's d and 0.7 for a metal's p."}, "notes": ["Our DFT code projects the states on free atoms' orbitals, made orthogonal by Löwdin's method, and our own script averages over energy, so counts and shares are approximate.", "A shell's centre is the mean energy of the middle 80% of its filled states, over all its element's atoms, and its marks are the means around their 10% and 90% points. Its count includes its share of the bonds, so a formally empty shell has one too.", "What a shell has below the lowest energy that is counted, as in the 2s bands of N, O and F, is left out, so its count can be short.", "Energies are from the valence-band top, and states are counted down to −12 eV, or −17 for Rb 4p. A shell may have gaps between its marks, so its centre is a mean and needn't be a level. Weight in a distant band can pull a mark far out, and the centre too.", "The shares of the highest filled and the lowest empty state are means over any states that are degenerate with them. Those within 0.3 eV can differ, since a flatter band nearby can outweigh that state.", "The rest of the states lies in shells that aren't named, such as most elements' outer s, or in no orbital, as between the atoms. Most metals' empty p shells aren't projected on, so their neighbours' counts and shares take in part of that weight.", "The d shell of Ac is wide enough to take in part of the neighbours' states, so its weight in the filled states can be too high.", "The f shell of Ac is empty in the free atom, so its count is mixed in from other states, and its weight in the filled states depends much on the projection.", "These states are calculated without spin–orbit coupling, which would split Rb 4p.", "The remaining notes are on the crystal's structure and ground state.", "The gap in r²SCAN is typically 20 to 30% too narrow, by our tests.", "With spin–orbit coupling a gap in r²SCAN is usually too narrow, so it needn't be nearer the real one than the gap without."], "values": {"filled_shells": {"Rb 4p": {"electrons_per_atom": 6.0, "centre_eV": -9.33, "lower_mark_eV": -9.5, "upper_mark_eV": -9.1}, "Ac 6d": {"electrons_per_atom": 1.0, "centre_eV": -2.68, "lower_mark_eV": -4.7, "upper_mark_eV": -0.8}, "Ac 5f": {"electrons_per_atom": 0.4, "centre_eV": -2.18, "lower_mark_eV": -4.5, "upper_mark_eV": -0.4}, "Nb 4d": {"electrons_per_atom": 2.5, "centre_eV": -3.79, "lower_mark_eV": -5.2, "upper_mark_eV": -2.0}, "O 2p": {"electrons_per_atom": 4.8, "centre_eV": -2.34, "lower_mark_eV": -4.6, "upper_mark_eV": -0.6}}, "shares_within_0.3_eV_of_the_valence_band_top_percent": {"O 2p": 92, "Ac 5f": 2, "Ac 6d": 1, "Nb 4d": 1, "the rest": 3}, "shares_within_0.3_eV_of_the_conduction_band_bottom_percent": {"Nb 4d": 94, "O 2p": 3, "Ac 6d": 1, "Ac 5f": 1, "the rest": 1}, "shares_of_the_highest_filled_state_percent": {"O 2p": 93, "Ac 5f": 3, "the rest": 3}, "shares_of_the_lowest_empty_state_percent": {"Nb 4d": 98, "Ac 6d": 2}}, "structure": {"cell": {"a": 3.904, "c": 11.283}, "sites": [["Rb", "1a", 0, 0, 0], ["Ac", "1b", 0, 0, 0.5], ["Nb", "2h", 0.5, 0.5, 0.2907], ["O", "1d", 0.5, 0.5, 0.5], ["O", "2h", 0.5, 0.5, 0.134], ["O", "4i", 0, 0.5, 0.3276]], "relaxed_in": "r²SCAN", "starting_structure": "a calculated one from the Alexandria database"}, "ground_state": {"method": "r²SCAN", "program": "our DFT code", "energy_above_hull_meV_per_atom": 3, "magnetic_order": "none"}, "notes_on_the_results": {"notes": ["The highest energy at which Rb 4p holds most of the states is −9.04 eV, and the next band begins 3.55 eV above that."]}, "run_times": {"this_property": ["Our DFT code, r²SCAN single point with density of states (11 atoms, 147 k-points, 980-point k-mesh for the density of states): 7 s on 16 vCPUs (AMD EPYC)."]}}